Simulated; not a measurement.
{"material": "amorphous SiO₂/largely crystalline HfO₂ with an oxide layer of 75% V and 25% Sc", "family": "dipole layers between amorphous silica and largely crystalline hafnia", "design": {"dopant": "V", "codopant": "Sc", "share": 25}, "added_cations_1e14_per_cm2": {"Sc": 1.81, "V": 5.44}, "method": "Learned potentials made this structure. NEP89 quenched the two films, and PET-MAD relaxed them, and then, with every mass set to 25 u, melted the middle of the stack at 5000 K, held it at 3200 K for 4.5 ps, cooled it to 1400 K in 9 ps and then to 100 K, and relaxed it. r²SCAN at 500 eV (PAW, Γ point, dipole correction) then relaxed it for up to 12 steps, towards 0.12 eV/Å. Atoms tagged 0 stayed where the potentials put them, and those tagged 2 moved as one body. The undoped stacks' and crystalline oxides' values were calculated beforehand in the DFT code, with the same PAW files. A threshold shift is the vacuum step of a blank, which is the same stack with a layer of HfO₂, less this stack's.", "check_against_measurements": "This method missed its check: for six elements, differences between mean shifts were 0.32 V off, where 0.25 was allowed and predicting no change gives 0.44. That supports a large change's direction, and not its size. The other quantities are unchecked. Measured with Sc alone, in other stacks: −0.05 V for a whole film of its oxide, with fixed charge taken out (Adachi et al., ECS Transactions 11(4), 157, 2007). No measured shift was compared for V.", "limits": "There is no silicon channel, gate metal or fixed charge, and the layer was put at the interface by hand. The potentials have no explicit long-range electrostatics. PET-MAD's energies favour large dipoles more than r²SCAN's do, so it probably exaggerates differences between layers. The slab's free faces can set its gap. The melt's height is fixed by an assumed volume for each oxide, which the added thickness mostly repeats.", "note": "This is one small glass. Its step scatters from glass to glass by 0.6 to 1.2 V, depending on the layer, so only the mean of many is a prediction. A state's shares are as the DFT code divides it among the atoms, and another division would give other shares.", "zero_of_the_shifts": "The blank only adds HfO₂ to HfO₂, which should shift nothing, yet its vacuum step lies 0.26 ± 0.05 V from that of the stack with no layer, for an unknown cause. So the zero of these shifts is unsure by about that much, and those from the blank were mostly more negative than the measured ones. This layer's mean shift is negative from the blank and positive from the stack with no layer, so the calculation doesn't show which way it moves a threshold.", "threshold_shift_of_all_cells_V": {"mean": -0.127, "standard_error": 0.072, "cells": 121, "mean_from_the_stack_with_no_layer": 0.141}, "r2SCAN": {"vacuum_step_hafnia_less_silica_eV": -1.827, "slab_gap_eV": 1.884, "highest_filled_state_shares": {"O": 0.95, "Si": 0.03, "Hf": 0.0, "V": 0.02, "Sc": 0.0}, "lowest_empty_state_shares": {"O": 0.25, "Si": 0.0, "Hf": 0.02, "V": 0.71, "Sc": 0.01}, "threshold_shift_V": 0.005, "largest_force_left_eV_per_angstrom": 0.544, "dopants": {"Sc": {"effective_coordination_number": 4.96, "oxygen_bond_angstrom": 2.065, "share_of_its_oxygens_on_Si": 0.18, "share_of_its_oxygens_on_Hf": 0.36}, "V": {"effective_coordination_number": 4.09, "oxygen_bond_angstrom": 1.745, "share_of_its_oxygens_on_Si": 0.2, "share_of_its_oxygens_on_Hf": 0.52}}, "Si_O_Si_bridges": 44, "oxygens_on_one_Si": 8, "O_O_bonds": 0}, "structure_from_the_learned_potentials": {"cell_angstrom": [10.5, 10.5, 30.0], "elements": "O O Si O O O O O O Si Si Si Si O O Si O Si O O O Si Si O O Si O O Si O O O O Si O Si Si O O Si O O O O O O O O Si O O O Si O O O O Si Si Si Si O Si Si O O O O O Si O O Hf O O Hf O Hf Hf O O O Hf Hf O O Hf O Hf O Hf O O O Hf O Hf O O O O O Hf O O O O O O O O O O O O O O O O Hf O O Hf Hf O O O Hf O O Hf Hf O O O Hf O O Hf Hf O Hf Hf Hf V O O O O O Sc Sc V O V O O O O O O V O O O V O O V O", "tags": "11001001010010001110111011101010100111100110100101100101011000010011101021212121212121112222221211111221222211121111211111121122221122221221212211111111111111111111111111", "positions_angstrom": [[0.397, 3.907, 12.633], [4.608, 8.059, 10.128], [0.344, 5.976, 6.383], [9.718, 9.804, 5.571], [4.377, 2.725, 10.799], [4.152, 6.838, 8.069], [7.251, 0.693, 5.455], [8.876, 4.918, 11.434], [0.529, 8.757, 7.69], [7.014, 10.379, 11.554], [0.458, 9.596, 9.062], [3.5, 6.407, 6.642], [3.549, 7.595, 13.481], [6.832, 5.11, 6.933], [0.654, 3.058, 8.114], [5.507, 4.121, 6.801], [6.778, 10.434, 9.943], [9.696, 9.331, 11.614], [7.937, 5.829, 9.201], [6.113, 8.684, 8.075], [1.947, 2.36, 10.285], [5.122, 3.867, 9.926], [7.529, 5.264, 10.639], [4.323, 5.068, 6.186], [0.608, 9.941, 12.132], [2.112, 9.692, 11.545], [3.04, 5.425, 20.745], [5.189, 3.599, 8.309], [0.636, 2.13, 9.413], [5.562, 2.706, 5.929], [6.619, 6.466, 11.202], [8.28, 10.356, 7.659], [6.446, 1.095, 12.462], [6.818, 10.139, 8.342], [4.544, 0.043, 5.539], [3.036, 2.097, 11.449], [1.31, 3.17, 13.764], [6.502, 8.968, 12.175], [9.747, 9.096, 9.989], [5.759, 1.071, 6.092], [3.595, 9.379, 7.69], [4.477, 6.705, 12.496], [6.664, 3.905, 10.444], [9.48, 6.137, 7.312], [1.53, 4.006, 15.134], [8.721, 3.647, 7.663], [3.735, 7.748, 5.68], [1.817, 9.276, 9.986], [0.486, 8.895, 6.056], [9.937, 2.655, 10.363], [9.168, 7.99, 12.341], [1.92, 6.02, 6.86], [4.563, 8.34, 8.494], [0.422, 1.832, 14.258], [1.916, 9.595, 5.611], [4.475, 5.329, 10.265], [0.292, 7.362, 5.486], [5.016, 6.702, 10.976], [7.314, 2.187, 13.308], [8.717, 0.44, 6.187], [3.476, 9.358, 6.061], [0.119, 4.393, 5.904], [10.071, 3.192, 6.898], [9.621, 3.508, 11.72], [9.642, 1.796, 6.186], [0.574, 0.648, 8.686], [2.787, 8.601, 12.494], [3.084, 0.489, 11.629], [6.414, 3.477, 13.469], [8.234, 5.179, 7.8], [8.61, 10.495, 11.811], [5.866, 0.78, 7.689], [6.547, 5.92, 23.018], [8.283, 5.382, 18.871], [4.798, 7.034, 22.727], [6.837, 7.003, 18.897], [6.546, 4.547, 24.49], [2.741, 6.7, 18.977], [1.3, 3.256, 24.118], [6.618, 3.185, 20.477], [3.049, 4.548, 24.489], [3.323, 8.418, 19.993], [8.299, 8.507, 24.114], [0.982, 4.08, 20.54], [1.301, 9.762, 22.531], [1.406, 2.506, 19.145], [8.311, 4.308, 20.514], [4.662, 0.605, 18.915], [3.047, 5.92, 23.015], [3.048, 9.797, 24.49], [10.048, 0.674, 23.014], [10.048, 4.55, 24.491], [3.049, 2.106, 24.545], [6.549, 7.356, 24.543], [1.239, 9.544, 20.288], [1.3, 4.511, 22.534], [0.761, 9.467, 17.141], [10.028, 5.6, 20.903], [1.293, 8.66, 15.422], [7.777, 4.82, 15.823], [1.083, 7.555, 20.107], [8.297, 4.512, 22.535], [8.299, 3.256, 24.118], [8.53, 7.227, 17.312], [10.048, 2.108, 24.542], [3.048, 7.356, 24.54], [4.798, 1.785, 22.727], [10.048, 7.359, 24.542], [7.887, 0.62, 18.721], [7.99, 1.658, 14.754], [4.883, 6.155, 19.039], [8.297, 9.761, 22.53], [6.518, 0.505, 20.897], [10.082, 0.109, 20.921], [6.078, 8.131, 17.292], [9.783, 6.709, 14.81], [8.298, 7.036, 22.726], [6.302, 8.666, 19.918], [8.492, 7.759, 19.956], [4.951, 4.6, 20.324], [3.422, 7.696, 17.238], [1.058, 5.185, 18.918], [6.341, 1.668, 19.2], [6.548, 0.671, 23.017], [3.723, 2.811, 20.116], [9.819, 3.056, 20.503], [10.048, 9.8, 24.484], [1.3, 8.507, 24.114], [4.798, 9.758, 22.533], [1.3, 1.788, 22.727], [8.361, 9.796, 20.164], [10.013, 6.813, 18.981], [4.799, 4.509, 22.532], [6.549, 2.106, 24.543], [6.549, 9.798, 24.489], [4.799, 8.504, 24.116], [10.114, 9.186, 18.821], [8.298, 1.787, 22.726], [3.048, 0.671, 23.018], [1.182, 6.737, 15.535], [1.298, 7.036, 22.725], [4.734, 9.694, 20.41], [10.047, 5.922, 23.018], [4.799, 3.255, 24.116], [9.63, 1.547, 15.414], [2.856, 0.477, 20.802], [8.664, 2.55, 12.531], [10.351, 5.325, 16.799], [4.75, 3.503, 15.574], [5.099, 5.975, 16.101], [1.158, 3.743, 17.161], [6.147, 4.964, 14.628], [4.175, 3.684, 17.077], [6.991, 6.656, 13.976], [4.82, 7.606, 16.279], [1.022, 7.407, 17.589], [1.919, 10.439, 18.492], [2.636, 2.731, 12.906], [9.974, 2.627, 16.634], [2.582, 6.526, 14.199], [9.906, 0.054, 16.155], [7.624, 8.096, 13.306], [2.966, 4.933, 17.382], [6.588, 5.747, 20.884], [4.457, 8.308, 14.661], [2.88, 1.624, 19.246], [5.447, 3.487, 18.285], [7.881, 9.096, 14.503], [8.914, 6.01, 16.12], [3.135, 2.293, 17.409]]}, "structure_after_r2SCAN": {"cell_angstrom": [10.5, 10.5, 30.0], "elements": "O O Si O O O O O O Si Si Si Si O O Si O Si O O O Si Si O O Si O O Si O O O O Si O Si Si O O Si O O O O O O O O Si O O O Si O O O O Si Si Si Si O Si Si O O O O O Si O O Hf O O Hf O Hf Hf O O O Hf Hf O O Hf O Hf O Hf O O O Hf O Hf O O O O O Hf O O O O O O O O O O O O O O O O Hf O O Hf Hf O O O Hf O O Hf Hf O O O Hf O O Hf Hf O Hf Hf Hf V O O O O O Sc Sc V O V O O O O O O V O O O V O O V O", "tags": "11001001010010001110111011101010100111100110100101100101011000010011101021212121212121112222221211111221222211121111211111121122221122221221212211111111111111111111111111", "positions_angstrom": [[0.301, 3.739, 12.611], [4.635, 8.035, 10.15], [0.344, 5.976, 6.383], [9.718, 9.804, 5.571], [4.317, 2.76, 10.798], [4.152, 6.838, 8.069], [7.251, 0.693, 5.455], [8.901, 4.935, 11.349], [0.529, 8.757, 7.69], [7.01, 10.361, 11.544], [0.458, 9.596, 9.062], [3.5, 6.407, 6.642], [3.284, 7.53, 13.388], [6.832, 5.11, 6.933], [0.654, 3.058, 8.114], [5.507, 4.121, 6.801], [6.786, 10.376, 9.94], [9.713, 9.589, 11.562], [7.856, 5.848, 9.187], [6.113, 8.684, 8.075], [1.891, 2.355, 10.287], [5.104, 3.862, 9.915], [7.504, 5.252, 10.626], [4.323, 5.068, 6.186], [0.664, 10.225, 11.945], [2.126, 9.722, 11.411], [2.11, 5.255, 20.451], [5.189, 3.599, 8.309], [0.591, 2.119, 9.405], [5.562, 2.706, 5.929], [6.59, 6.391, 11.33], [8.28, 10.356, 7.659], [6.257, 1.086, 12.3], [6.818, 10.139, 8.342], [4.544, 0.043, 5.539], [3.009, 2.021, 11.391], [1.143, 2.888, 13.716], [6.722, 8.91, 12.216], [9.69, 9.244, 9.968], [5.759, 1.071, 6.092], [3.595, 9.379, 7.69], [4.368, 6.649, 12.533], [6.649, 3.886, 10.435], [9.48, 6.137, 7.312], [1.449, 3.663, 15.088], [8.721, 3.647, 7.663], [3.735, 7.748, 5.68], [1.806, 9.18, 9.917], [0.486, 8.895, 6.056], [9.851, 2.572, 10.353], [9.317, 8.23, 12.303], [1.92, 6.02, 6.86], [4.563, 8.34, 8.494], [0.071, 1.668, 14.184], [1.916, 9.595, 5.611], [4.477, 5.329, 10.267], [0.292, 7.362, 5.486], [4.998, 6.68, 11.011], [6.984, 2.277, 13.134], [8.717, 0.44, 6.187], [3.476, 9.358, 6.061], [0.119, 4.393, 5.904], [10.071, 3.192, 6.898], [9.512, 3.464, 11.676], [9.642, 1.796, 6.186], [0.574, 0.648, 8.686], [2.645, 8.57, 12.374], [3.212, 0.412, 11.408], [6.05, 3.557, 13.251], [8.234, 5.179, 7.8], [8.586, 10.691, 11.82], [5.866, 0.78, 7.689], [5.646, 5.856, 22.784], [7.442, 5.513, 18.657], [3.897, 6.97, 22.493], [5.946, 6.949, 18.934], [5.645, 4.484, 24.256], [1.924, 6.664, 18.681], [0.399, 3.193, 23.884], [5.813, 3.182, 20.185], [2.148, 4.484, 24.255], [2.478, 8.375, 19.706], [7.398, 8.443, 23.88], [0.119, 4.172, 20.245], [0.4, 9.698, 22.297], [0.822, 2.663, 18.925], [7.49, 4.308, 20.245], [3.886, 0.407, 18.605], [2.146, 5.856, 22.782], [2.147, 9.734, 24.256], [9.147, 0.61, 22.78], [9.147, 4.486, 24.257], [2.148, 2.043, 24.311], [5.648, 7.293, 24.309], [0.403, 9.523, 20.071], [0.399, 4.448, 22.3], [0.108, 9.494, 16.914], [9.155, 5.616, 20.677], [0.64, 8.854, 15.124], [7.189, 4.689, 15.734], [0.28, 7.523, 19.872], [7.396, 4.448, 22.301], [7.398, 3.192, 23.884], [8.138, 7.148, 16.804], [9.147, 2.045, 24.308], [2.146, 7.292, 24.307], [3.897, 1.721, 22.494], [9.147, 7.296, 24.308], [7.0, 0.596, 18.522], [7.51, 1.708, 14.606], [4.023, 6.118, 18.915], [7.396, 9.698, 22.296], [5.623, 0.508, 20.67], [9.194, 0.065, 20.686], [5.504, 8.076, 17.266], [9.272, 6.838, 14.184], [7.397, 6.972, 22.492], [5.443, 8.561, 20.011], [7.691, 7.861, 19.65], [4.074, 4.491, 20.098], [2.8, 7.68, 17.02], [0.102, 5.241, 18.554], [5.44, 1.641, 18.937], [5.647, 0.607, 22.784], [3.23, 2.58, 19.803], [8.994, 3.073, 20.142], [9.146, 9.736, 24.25], [0.398, 8.443, 23.88], [3.897, 9.694, 22.299], [0.399, 1.724, 22.493], [7.42, 9.836, 20.01], [9.21, 6.922, 18.67], [3.898, 4.446, 22.298], [5.648, 2.043, 24.31], [5.648, 9.734, 24.255], [3.898, 8.44, 23.882], [9.438, 9.156, 18.538], [7.397, 1.724, 22.492], [2.147, 0.607, 22.784], [0.558, 6.936, 15.114], [0.397, 6.973, 22.492], [3.843, 9.661, 20.189], [9.146, 5.858, 22.784], [3.898, 3.192, 23.882], [9.146, 1.573, 15.225], [2.031, 0.424, 20.583], [8.403, 2.698, 12.512], [9.867, 5.347, 15.952], [4.233, 3.535, 15.264], [4.543, 5.928, 15.99], [0.45, 3.914, 16.858], [5.631, 4.979, 14.448], [3.483, 3.671, 16.719], [6.901, 6.681, 14.282], [4.273, 7.558, 16.203], [0.36, 7.413, 17.257], [1.173, 10.514, 18.288], [2.482, 2.42, 12.892], [9.37, 2.741, 16.376], [2.17, 6.567, 14.035], [9.229, 0.171, 16.146], [7.862, 8.034, 13.4], [2.311, 4.89, 17.291], [5.725, 5.682, 20.686], [4.116, 8.286, 14.592], [2.158, 1.586, 18.86], [4.714, 3.503, 17.927], [7.97, 9.154, 14.487], [8.203, 6.03, 15.537], [2.58, 2.172, 17.178]]}, "run_times": ["melt and quench of 2 cells with the learned potential PET-MAD, 64 runs (170 atoms): 3,135 to 6,532 s each on 4 vCPUs (AMD EPYC).", "r²SCAN relaxation, 127 runs (170 atoms): 95 to 1,466 s each on 16 vCPUs (AMD EPYC, Intel Xeon).", "HSE06 single point, 4 runs (170 atoms): 606 to 835 s each on 16 vCPUs (AMD EPYC)."]}